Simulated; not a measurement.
{"formula": "BaGaON", "space_group": "Pca2_1", "property": "Bader charges", "method": {"name": "r²SCAN, with Bader's analysis of the density", "program": "our DFT code", "known_error": "In our tests on over 100 crystals, our DFT code's and VASP's mean charges of an element differed by 0.01 e in the median, and by about 0.3 e at most, in perchlorates, where our DFT code's match a calculation with all the electrons."}, "notes": ["A Bader charge is not an oxidation state: in a salt it's usually smaller, and in an alloy it also counts how the atoms share the space.", "Our own script averages the atoms' charges, and gives any maximum of the density on a bond between two like atoms of a non-metal or metalloid to those atoms.", "The remaining notes are on the crystal's structure and ground state.", "The gap in r²SCAN is typically 20 to 30% too narrow, by our tests."], "values": {"mean_charges_e": {"Ba": 1.5, "Ga": 1.64, "O": -1.44, "N": -1.7}, "mean_basin_volumes_Å3": {"Ba": 24.4, "Ga": 9.1, "O": 16.6, "N": 14.6}}, "structure": {"cell": {"a": 6.046, "b": 7.736, "c": 5.535}, "sites": [["Ba", "4a", 0.0428, 0.1783, 0], ["Ga", "4a", 0.0909, 0.5874, 0.0031], ["O", "4a", 0.0372, 0.8357, 0.0093], ["N", "4a", 0.1438, 0.5227, 0.6744]], "relaxed_in": "r²SCAN", "starting_structure": "a calculated one from the Open Quantum Materials Database"}, "ground_state": {"method": "r²SCAN", "program": "our DFT code", "energy_above_hull_meV_per_atom": 68, "magnetic_order": "none"}, "run_times": {"this_property": ["Our DFT code, r²SCAN single point with Bader charges (16 atoms, 150 k-points): 36 s on 4 vCPUs (AMD EPYC)."]}}